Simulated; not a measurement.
{"property": "adsorption energy", "adsorbate": "Pt(MeCp)Me3", "adsorbate_name": "trimethyl(methylcyclopentadienyl)platinum", "adsorbate_formula": "C9H16Pt", "surface": "bare monoclinic ZrO₂(-111)", "series": ["Adsorption of Pt(MeCp)Me3 on bare oxides, changing the oxide", "Adsorption of Pt(MeCp)Me3 on monoclinic ZrO₂(-111), changing how the surface is ended"], "definition": "The energy of the slab with one adsorbate, less those of the relaxed clean slab and the free adsorbate, so that a negative one means binding. It has no zero-point, thermal or spin–orbit term.", "method": "Plane-wave PAW DFT, with a dipole correction and Gaussian smearing of 0.01 eV, extrapolated to none. r²SCAN+rVV10 relaxed the slabs at a cutoff of 570 eV with the Γ point. rev-vdW-DF2, RPBE-D3, HSE06-D3 and ωB97M-V are self-consistent single points on those structures, at 510 eV (570 for ωB97M-V). D3 is the dftd3 library's, with zero damping for RPBE and Becke–Johnson damping for HSE06. The free adsorbate is in a box, at Γ, relaxed from a conformer that the learned potential OrbMol chose. The DFT code's cutoffs are the middle of a smooth edge, and its single points have its search for lower electronic states. The slab's runs have no spin, and that with the adsorbate was tested for a magnetic state.", "slab": "The slab was cut from the bulk crystal, with 3 trilayers, of which the lowest is held. Its back is bare and relaxed. Its cell has 72 O and 36 Zr, and one adsorbate on one side, which is 0.75 per nm².", "search": "The learned potential PET-MAD with D3 and another learned potential proposed poses from 240 starts and 48 further moves. DFT took a few steps in 14 trials, and went on to relax 4. The search was for the whole molecule, and didn't look for its reactions, whose products may lie much lower. A further search with PET-MAD, from 80 more starts, let the molecule's ligands slip on its metal, and DFT's trials include its best whole poses. Starts were put in contact, so a barrier may lie between the gas and a structure here.", "known_errors": "Against 25 measured energies of small molecules on bare MgO, TiO₂ and ZnO, r²SCAN+rVV10 passed our check. It missed them by 0.12 eV on average (20% of their mean), always binding too strongly, and changes between like cases by 0.08 eV (23%). The other methods' errors in the energies were 9% in rev-vdW-DF2, 17% in RPBE-D3, 24% in HSE06-D3 and 19% in ωB97M-V. None of those adsorbates had Pt, so this case counts as unchecked. In 76 adsorptions of molecules on silicon and, less often, its oxide and nitride, mostly weak ones, the mean differences from our values corrected to CCSD(T) were 8% (0.05 eV) for r²SCAN+rVV10, 10% for rev-vdW-DF2, 12% for ωB97M-V, 15% for RPBE-D3 and 17% for HSE06-D3. In 70 random cases, two searches that were at least as thorough as this one differed by over 0.05 eV in five (by up to 1.2 eV, or about 50%), and in a sixth only one of them found a minimum with the molecule whole. So a lower structure is missed in a few per cent or more. In 25 cases, 1.3 to 2 times the area moved the energy by 0.02 eV on average (1%), and 0.19 at most. In 27 cases on nine crystalline faces, a slab half as thick again moved it by 0.01 eV on average (1%) and 0.08 at most, but on rutile TiO₂(110) the thickness moved it by up to 0.3 eV (12%).", "adsorption_energy_eV": {"r²SCAN+rVV10": -1.09, "rev-vdW-DF2": -0.84, "RPBE-D3": -0.95, "HSE06-D3": -1.31, "ωB97M-V": -1.18}, "agreement": "The 5 functionals agree on the sign. They span 0.47 eV, or 43% of r²SCAN+rVV10's value.", "log10_of_the_desorption_rate_per_s": {"about": "Only an estimate, which takes the binding energy for the barrier. Its prefactor of 1e16 per second is assumed, and could be off by two or three powers of ten. Each 0.1 eV of error in the energy is about another, and r²SCAN+rVV10 mostly binds too strongly, so the true rate is probably higher, and may lie outside the range. A reaction may come first.", "150 °C": {"r²SCAN+rVV10": 3, "range_over_the_functionals": [0, 6]}, "300 °C": {"r²SCAN+rVV10": 6, "range_over_the_functionals": [4, 9]}}, "in_r²SCAN+rVV10": {"geometry": {"about": "A bond here is a distance within 0.4 Å of the sum of two covalent radii, or 0.3 Å with H, and a partial one within about 0.7 Å.", "binding": "Its H is near enough to the surface's Zr for a long or partial bond.", "bonds_to_the_surface": {"adsorbate H (which had bonds to 1 C) to surface Zr (which had bonds to 6 O)": {"ang": [2.5], "bond_index_ICOBI": [0.03]}}, "height_of_its_lowest_C_over_the_outermost_O_ang": 1.53, "its_most_changed_bonds_free_and_adsorbed_ang": {"Pt–C": [[2.327, 2.296], [2.325, 2.296], [2.332, 2.35], [2.056, 2.066]], "C–H": [[1.089, 1.1], [1.091, 1.097], [1.091, 1.096], [1.091, 1.095]]}, "largest_move_in_the_slab_but_for_H_ang": {"O": 0.14}, "shortest_distance_to_its_periodic_images_ang": 5.41}, "parts_of_the_energy_eV": {"straining_the_slab": 0.11, "straining_the_adsorbate": 0.12, "between_its_periodic_images_without_the_slab": -0.01, "joining_the_two_in_those_shapes": -1.31}, "rVV10's_term_within_the_whole_eV": -0.62, "bader_charges_e": {"net_on_the_adsorbate's_atoms": 0.04, "at_its_closest_bonds_before_and_after": {"adsorbate H (which had bonds to 1 C)": [-0.01, -0.07], "surface Zr (which had bonds to 6 O)": [2.65, 2.65]}}, "dipole_of_the_free_adsorbate_debye": 1.8, "shift_of_the_vacuum_level_on_adsorption_eV": -0.79, "other_relaxed_structures": [{"binding": "Its C is near enough to the surface's Zr for a long or partial bond.", "closest_bonds": ["adsorbate C (which had bonds to 2 C, 1 H and 1 Pt) to surface Zr (which had bonds to 6 O), 3.04 Å"], "energy_from_the_same_zero_eV": -1.08}, {"binding": "1 of its C is bonded to 1 Zr of the surface.", "closest_bonds": ["adsorbate C (which had bonds to 2 C, 1 H and 1 Pt) to surface Zr (which had bonds to 6 O), 2.81 Å"], "energy_from_the_same_zero_eV": -1.03}], "structure": {"about": "In Å, from the slab's nearest atom, with z along the outward normal.", "cell_ang": [[11.97, 0.0, 0.0], [-4.981, 11.115, 0.0], [0.0, 0.0, 30.0]], "adsorbate": ["Pt 2.40 0.10 3.26", "C 1.12 -0.64 5.01", "C 0.31 -0.78 3.85", "C -0.99 -0.11 3.58", "C 0.95 -1.73 3.00", "C 2.15 -2.17 3.64", "C 2.26 -1.51 4.89", "H 0.90 0.01 5.85", "H -1.12 0.10 2.52", "H -1.07 0.84 4.12", "H -1.82 -0.74 3.90", "H 0.52 -2.17 2.11", "H 2.85 -2.87 3.21", "H 3.05 -1.63 5.61", "C 3.55 1.52 4.23", "H 2.92 2.04 4.96", "H 3.94 2.26 3.52", "H 4.37 1.03 4.73", "C 1.65 1.73 2.24", "H 0.73 1.39 1.76", "H 2.37 2.17 1.54", "H 1.38 2.53 2.93", "C 4.02 0.03 1.99", "H 3.86 -0.83 1.32", "H 4.10 0.99 1.45", "H 4.95 -0.11 2.54"], "nearest_atoms_of_the_slab": ["O 0.00 0.00 0.00", "O 2.72 -2.74 0.45", "O 3.25 2.14 -0.74", "O 2.43 -0.20 -0.61", "Zr 4.40 0.33 -0.94", "Zr 1.21 1.57 -0.69", "Zr 1.18 -1.88 -0.46", "O -0.06 -3.77 -0.06", "O 0.61 3.68 -0.09", "O 3.36 4.62 0.45", "O -2.93 0.94 0.46", "O 6.33 -0.09 -0.12", "O 4.82 -1.67 -1.49", "Zr -1.85 0.11 -0.99", "O 5.62 1.90 -1.68", "Zr 3.80 -3.60 -0.99", "O 5.67 -3.68 0.01", "O -0.82 2.03 -1.49", "Zr 4.47 3.81 -0.99", "O 6.34 3.73 0.01", "Zr 6.88 -2.13 -0.71"]}}, "orbital_levels_from_the_vacuum_eV": {"about": "A thin slab's edges differ from a thick crystal's, and may be those of either face. An empty level within 1.2 eV of the vacuum is left out.", "r²SCAN+rVV10": {"clean_slab_over_the_whole_zone": {"highest_filled": -6.85, "lowest_empty": -2.74}, "free_adsorbate": {"highest_filled": -5.28}, "with_the_adsorbate_on_the_mesh": {"highest_filled": -5.39, "lowest_empty": -1.93, "shares_of_those_on_the_adsorbate": [0.96, 0.01]}}, "HSE06": {"clean_slab_over_the_whole_zone": {"highest_filled": -7.54, "lowest_empty": -2.34}, "free_adsorbate": {"highest_filled": -5.83}, "with_the_adsorbate_on_the_mesh": {"highest_filled": -5.87, "lowest_empty": -1.55, "shares_of_those_on_the_adsorbate": [0.97, 0.01]}}}, "runs_below": "They are those on the slab with its adsorbate, and any that ran out of memory. The references' had like inputs, and are left out with their warnings. The first steps were stopped after six on purpose, which the DFT code can call a failure.", "run_times": ["relaxations with a learned potential, and not DFT (134 atoms): 50 s on one shared H100.", "search for poses with the learned potential PET-MAD-S 1.6.0 and D3, 2 runs (134 atoms): 1,973 to 2,667 s each on 16 vCPUs (AMD EPYC, Intel Xeon).", "r²SCAN+rVV10 first steps from several poses in the DFT code, 4 runs (134 atoms): 385 to 622 s each on 8 vCPUs (AMD EPYC).", "r²SCAN+rVV10 relaxation, 5 runs (134 atoms): 237 to 563 s each on 8 vCPUs (AMD EPYC, Intel Xeon).", "run in the DFT code that needed more memory: 269 s on 8 vCPUs (AMD EPYC).", "r²SCAN+rVV10 single point (134 atoms): 267 s on 16 vCPUs (AMD EPYC).", "r²SCAN+rVV10 single point, 2 runs (134 atoms): 265 to 322 s each on 8 vCPUs (AMD EPYC).", "rev-vdW-DF2 and RPBE single points (134 atoms): 68 s on 8 vCPUs (AMD EPYC).", "HSE06 single point (134 atoms): 33 s on one H200.", "ωB97M-V single point (134 atoms): 33 s on one H200."]}